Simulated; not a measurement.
{"formula": "YScNi2Bi2", "space_group": "Pm", "property": "Bader charges", "method": {"name": "r²SCAN, with Bader's analysis of the density", "program": "our DFT code", "known_error": "In our tests on over 100 crystals, our DFT code's and VASP's mean charges of an element differed by 0.01 e in the median, and by about 0.3 e at most, in perchlorates, where our DFT code's match a calculation with all the electrons."}, "notes": ["Sites are numbered by element in the order of the structure's list, and are given only where an element's atoms differ by 0.05 e or more.", "A Bader charge is not an oxidation state: in a salt it's usually smaller, and in an alloy it also counts how the atoms share the space.", "Our own script averages the atoms' charges, and gives any maximum of the density on a bond between two like atoms of a non-metal or metalloid to those atoms.", "The values leave out spin–orbit coupling.", "The remaining notes are on the crystal's structure and ground state.", "The ground state's band edges weren't searched for again with spin–orbit coupling, so its gap with that may be too wide. The ground state's two gaps alone don't show whether spin–orbit coupling has inverted the bands.", "Without spin–orbit coupling, the gap in r²SCAN of a compound of Pb, Bi or Po can be far wider than the real one, as it is in PbTe and Bi₂Te₃."], "structure": {"cell": {"a": 8.964, "b": 4.477, "c": 13.432, "beta": 109.42}, "sites": [["Y", "1a", 0, 0, 0], ["Y", "1a", 0.2501, 0, 0.5003], ["Y", "1a", 0.5013, 0, 0.0019], ["Y", "1b", 0.1252, 0.5, 0.7498], ["Sc", "1a", 0.7477, 0, 0.4982], ["Sc", "1b", 0.3762, 0.5, 0.2517], ["Sc", "1b", 0.6244, 0.5, 0.7483], ["Sc", "1b", 0.8742, 0.5, 0.2504], ["Ni", "1a", 0.1876, 0, 0.8754], ["Ni", "1a", 0.4411, 0, 0.3727], ["Ni", "1a", 0.6862, 0, 0.8698], ["Ni", "1a", 0.9307, 0, 0.3728], ["Ni", "1b", 0.0651, 0.5, 0.1322], ["Ni", "1b", 0.3219, 0.5, 0.6273], ["Ni", "1b", 0.5672, 0.5, 0.1327], ["Ni", "1b", 0.805, 0.5, 0.6206], ["Bi", "1a", 0.1252, 0, 0.2517], ["Bi", "1a", 0.3813, 0, 0.7504], ["Bi", "1a", 0.6266, 0, 0.2532], ["Bi", "1a", 0.8667, 0, 0.7448], ["Bi", "1b", 0.2527, 0.5, 0.0053], ["Bi", "1b", 0.5041, 0.5, 0.4978], ["Bi", "1b", 0.7505, 0.5, 0.0001], ["Bi", "1b", 0.9916, 0.5, 0.4966]], "relaxed_in": "r²SCAN", "starting_structure": "a calculated one from the Open Quantum Materials Database"}, "values": {"mean_charges_e": {"Y": 1.6, "Sc": 1.53, "Ni": -0.84, "Bi": -0.73}, "charges_of_unlike_sites_e": {"Bi1": -0.7, "Bi2": -0.73, "Bi3": -0.64, "Bi4": -0.73, "Bi5": -0.79, "Bi6": -0.7, "Bi7": -0.79, "Bi8": -0.76}, "mean_basin_volumes_Å3": {"Y": 15.8, "Sc": 12.1, "Ni": 17.9, "Bi": 31.7}}, "ground_state": {"method": "r²SCAN", "program": "our DFT code", "energy_above_hull_meV_per_atom": 11, "magnetic_order": "none"}, "run_times": {"this_property": ["Our DFT code, r²SCAN single point with Bader charges (24 atoms, 72 k-points): 86 s on 16 vCPUs (Intel Xeon)."]}}